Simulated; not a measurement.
{"formula": "Ca3Mg2Sb4", "space_group": "C2/m", "property": "Bader charges", "method": {"name": "r²SCAN+rVV10, with Bader's analysis of the density", "program": "our DFT code", "known_error": "In our tests on over 100 crystals, our DFT code's and VASP's mean charges of an element differed by 0.01 e in the median, and by about 0.3 e at most, in perchlorates, where our DFT code's match a calculation with all the electrons."}, "notes": ["Sites are numbered by element in the order of the structure's list, and are given only where an element's atoms differ by 0.05 e or more.", "A Bader charge is not an oxidation state: in a salt it's usually smaller, and in an alloy it also counts how the atoms share the space.", "Our own script averages the atoms' charges, and gives any maximum of the density on a bond between two like atoms of a non-metal or metalloid to those atoms.", "Electrons between the atoms, as in an electride, count as an atom's unless the density has a maximum there.", "The values leave out spin–orbit coupling."], "structure": {"cell": {"a": 16.514, "b": 4.586, "c": 7.404, "beta": 112.9}, "sites": [["Ca", "2a", 0, 0, 0], ["Ca", "4i", 0.1397, 0, 0.5637], ["Mg", "4i", 0.3259, 0, 0.019], ["Sb", "4i", 0.212, 0, 0.2247], ["Sb", "4i", 0.4971, 0, 0.6913]], "relaxed_in": "r²SCAN+rVV10", "starting_structure": "a calculated one from the Alexandria database"}, "values": {"mean_charges_e": {"Ca": 1.42, "Mg": 1.53, "Sb": -1.83}, "charges_of_unlike_sites_e": {"Sb1": -2.19, "Sb2": -1.47}, "mean_basin_volumes_Å3": {"Ca": 15.5, "Mg": 7.4, "Sb": 49.3}}, "ground_state": {"method": "r²SCAN+rVV10", "program": "our DFT code", "energy_above_hull_meV_per_atom": 50, "magnetic_order": "none"}, "run_times": {"this_property": ["Our DFT code, r²SCAN+rVV10 single point with Bader charges (9 atoms, 384 k-points): 19 s on 16 vCPUs (AMD EPYC)."]}}